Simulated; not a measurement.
{"formula": "ZnBeSi2N4", "space_group": "I-4", "property": "point defect", "of": {"defect": "Zn vacancy"}, "method": {"name": "DD-RSH-CAM supercell at one k-point, with the atoms held where r²SCAN left them after a search in PBEsol, and corrected for its size", "program": "VASP 6.6.1, with our DFT code for the band gap and the permittivities, and pydefect 0.10.1 for the correction"}, "notes": ["Charges from +4 to −2 were calculated, in a supercell of 96 atoms whose images lie 9.9 Å apart. There, at one mean-value k-point, away from Γ, VASP relaxed 41 defect structures with PBEsol, and then, with r²SCAN, the best at each charge that the defect held. A relaxation stops, often at its first step in the second functional, once it is predicted to gain under 4 meV more in the first or 8 meV in the second, and that gain is counted. One that runs out of steps may have up to 50 meV left. The size correction (after Kumagai and Oba) uses a static permittivity of 8.7 to 9.1 by axis.", "At a charge of 0 or above, the vacancy's holes can bond the anions around it in many ways. So further starting structures brought those anions together, or moved one towards the empty site. The most promising new structures, if any, were also relaxed in r²SCAN, and count where it finds them clearly lower. A still lower one isn't ruled out.", "The remaining notes are on the crystal's structure and ground state.", "The gap in r²SCAN is typically 20 to 30% too narrow, by our tests."], "caution": "Some of these results are doubtful; see the notes after them.", "structure": {"cell": {"a": 4.24, "c": 8.256}, "sites": [["Zn", "2a", 0, 0, 0], ["Be", "2c", 0, 0.5, 0.25], ["Si", "2b", 0, 0, 0.5], ["Si", "2d", 0, 0.5, 0.75], ["N", "8g", 0.219, 0.2311, 0.6336]], "relaxed_in": "r²SCAN", "starting_structure": "a calculated one from the Open Quantum Materials Database"}, "values": {"host_band_gap_eV": 5.6, "stable_charges": [4, 1, -1, -2], "transition_levels": [{"charges": "+4/+1", "above_valence_band_eV": 0.59, "below_conduction_band_eV": 5.01}, {"charges": "+1/-1", "above_valence_band_eV": 1.79, "below_conduction_band_eV": 3.81}, {"charges": "-1/-2", "above_valence_band_eV": 2.63, "below_conduction_band_eV": 2.97}]}, "ground_state": {"method": "r²SCAN", "program": "our DFT code", "energy_above_hull_meV_per_atom": 51, "magnetic_order": "none"}, "notes_on_the_results": {"notes": ["VASP then ran DD-RSH-CAM on eight of the defect's structures and on the perfect cell, with the atoms held. Those are the states that were stable in r²SCAN or might become so, and the hybrid hasn't tested any other charge. The valence-band top is the perfect cell's highest level, moved by r²SCAN's step from its k-point to the true top, and the gap of 5.6 eV is DD-RSH-CAM's by our DFT code. DD-RSH-CAM's share of exact exchange falls from 100% at short range to 22% at long range, which is the inverse of the crystal's electronic permittivity, and is half way between at 0.3 Å.", "As the Fermi level rises through the gap, the defect's charge goes from +4 to +1, then −1, then −2. (+4/+1) lies 0.59 eV above the valence-band top and 5.01 eV below the conduction-band bottom. It takes more than one electron at once (negative U), and there the charge +3 lies 0.48 eV higher and +2 lies 0.57 eV higher. (+1/−1) lies 1.79 eV above the valence-band top and 3.81 eV below the conduction-band bottom. It takes more than one electron at once (negative U), and there the charge 0 lies 0.13 eV higher. (−1/−2) lies 2.63 eV above the valence-band top and 2.97 eV below the conduction-band bottom.", "Counting from the valence-band top, the study from r²SCAN's energies, in HSE06's gap of 4.8 eV, has (+1/0) at 1.20 eV; (0/−1) unsettled at 1.51 eV; (−1/−2) at 2.20 eV. That puts (+1/0) 3.59 eV and (−1/−2) 2.58 eV below HSE06's conduction-band bottom. That study's energy at a charge of −1 isn't plain r²SCAN's, whose self-interaction tends to spread a carrier. The trapped hole's energy is taken from its orbital, as calculated in the same structure without that carrier.", "At a charge of −2, its 4 nearest N (at first 1.98 Å away) move by under 0.05 Å on average. At a charge of −1, with one unpaired electron and 72% of the atoms' spin on one N, its 4 nearest N (at first 1.98 Å away) move about 0.05 Å outwards. At a charge of +1, with one unpaired electron and 73% of the atoms' spin on three N, its 4 nearest N (at first 1.98 Å away) move about 0.05 Å outwards. At a charge of +4, one N atom nearby moves 2.1 Å, into the empty site, and then has 3 N at 1.54 to 1.68 Å.", "At a charge of 0, DD-RSH-CAM leaves a force of 1.9 eV/Å, net of any in the perfect cell, on an atom of a localised state that misses being stable by 0.13 eV, so that state might gain up to some tenths of an eV by relaxing. With self-interaction taken out, the study in r²SCAN traps a hole 2.20 eV from the valence-band top, at a charge of −1. Methods can differ by half an eV or more on such a carrier, even on one structure.", "At a charge of +4 it has in effect become N on Zn's site beside a vacancy of N. No barrier to that change was calculated, so a plain vacancy may persist, with other levels. Only the nearest neighbours are listed, so longer bonds may be left out."], "on_the_method": {"known_error": "This sort of defect wasn't checked systematically, but donors' levels deeper than 0.1 eV were 0.4 eV from measured ones on average, and anion vacancies' 0.2 eV."}}, "run_times": {"this_property": ["Our DFT code, r²SCAN DFPT permittivity and Born charges with their ground state (8 atoms, 128 k-points, further k-points of its own for the field's response): 13 s on 4 vCPUs (AMD EPYC).", "Our DFT code, RPA@r²SCAN dielectric matrix at one q-point with its ground state (8 atoms, 9 k-points, 666 empty bands, 150 eV screening cutoff): 22 s on 4 vCPUs (Intel Xeon).", "Our DFT code, DD-RSH-CAM single point (8 atoms, 75 k-points): 11 s on 16 vCPUs (AMD EPYC).", "Our DFT code, DD-RSH-CAM's screened stand-in single point with band energies (8 atoms, 75 k-points, bands at 3 k-points): 25 s on 16 vCPUs (AMD EPYC).", "Our DFT code, r²SCAN single point (8 atoms, 128 k-points): 6 s on 4 vCPUs (Intel Xeon Platinum 8259CL).", "Our DFT code, HSE06 single point with band energies (8 atoms, 75 k-points, bands at 3 k-points): 19 s on 16 vCPUs (AMD EPYC).", "Our DFT code, r²SCAN single point with band energies (8 atoms, 245 k-points, bands at 4 k-points): 7 s on 4 vCPUs (AMD EPYC).", "Our DFT code, r²SCAN DFPT Γ-point phonons, permittivity and Born charges with their ground state (8 atoms, 128 k-points, further k-points of its own for the field's response): 12 s on 16 vCPUs (AMD EPYC).", "pydefect, finite-size charge corrections, 56 runs: 2 to 5 s each on 4 vCPUs, summing to 2.2 min.", "Its runs, timed or not, include those on the perfect crystal, and the semilocal search for the defect's structures."]}}